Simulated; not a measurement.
{"formula": "YVF6", "space_group": "Fm-3m", "property": "refractive index and optical absorption", "method": {"name": "r²SCAN+U by independent particles, moved to HSE06's gap, without excitons, local fields, phonons or spin–orbit coupling", "program": "dft", "known_error": "We have no test on magnets, and in our tests on 54 other crystals with direct gaps over 1.2 eV, it missed the refractive index measured below the gap by 3% on average."}, "notes": ["In a magnet one shift for all transitions is crude, and those within an ion's own shell, which colour many such crystals, are missing. Its magnetic order, with its orbitals, has less symmetry than the given structure, and so adds to any difference between polarisations. Domains, or warmth, would average that part out.", "The onsets share the error of HSE06's gap. In our tests on 44 magnetic insulators of 3d metals, HSE06 missed the measured gap, mostly an edge of absorption, by 0.7 eV on average, and was usually too wide.", "The remaining notes are on the crystal's structure and ground state.", "In our tests on five chlorides and bromides, the gap in r²SCAN with a U was up to 1.5 eV too narrow. We have tested no fluoride, whose gap may be several eV too narrow.", "r²SCAN+U can choose the wrong magnetic order, or give one to a crystal that really has none."], "caution": "The crystal's structure or ground state is in some doubt; see the notes after the results.", "structure": {"cell": {"a": 8.222}, "sites": [["Y", "4a", 0, 0, 0], ["V", "4b", 0.5, 0.5, 0.5], ["F", "24e", 0.2641, 0, 0]], "relaxed_in": "r²SCAN+U (U = 1 eV on V)", "starting_structure": "a calculated one from the Open Quantum Materials Database"}, "values": {"refractive_index_at_long_wavelengths": 1.41, "electronic_permittivity": 2.0, "refractive_index_at_589_nm": 1.42, "abbe_number": 64, "onset_of_direct_absorption_at_1_per_μm_eV": 3.77, "onset_above_band_gap_eV": 0.24, "onset_of_direct_absorption_at_10_per_μm_eV": 7.59, "direct_absorption_at_589_nm_per_μm": 0, "efficiency_of_an_ideal_solar_cell_0.5_μm_thick_by_direct_absorption_percent": 0.3}, "ground_state": {"method": "r²SCAN+U", "program": "dft", "energy_above_hull_meV_per_atom": 53, "magnetic_order": "ferromagnetic", "kind_of_order_is_decided_in_this_method": false}, "notes_on_the_results": {"notes": ["Every transition is moved up by 1.84 eV, which makes the least direct gap 3.72 eV, as in HSE06. The band gap in HSE06 is 3.53 eV, and without phonons nothing is absorbed between the two.", "The transition across r²SCAN+U's least direct gap, at X, is forbidden or nearly so: its Kane energy 2|p|²/m is under 0.01 eV. No transition at that point up to 3.0 eV higher has a mean Kane energy of 1 eV.", "The polarisations' onsets lie close together: their spread, from where one reaches 1 per μm to where all do, is 0.01 eV.", "Up to 11 eV, the mean ε₂, smoothed, has peaks of 1.4 at 7.9 eV, 0.75 at 9.0 eV and 1.9 at 10.2 eV.", "The remaining notes are on the crystal's structure and ground state.", "The magnetic order is undecided, since the lowest states are too close to rank with confidence.", "The gap depends on the order: in r²SCAN+U and on the same k-points, another state, with opposed spins and no net moment, has a gap that is 0.12 eV wider."]}, "run_times": {"this_property": ["HSE06 single point (8 atoms, 4×4×4 k-mesh, spin-polarised): 42 s on 16 vCPUs (AMD EPYC).", "r²SCAN+U single point with independent-particle optics, 2 runs (8 atoms, 400 k-points, spin-polarised): 32 s (1 k-point for the optics, 23 empty bands) and 4.0 min (39 empty bands) on 4 vCPUs (AMD EPYC).", "Together these used 29 vCPU-minutes."]}}